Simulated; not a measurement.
{"formula": "Sr3Ca4Ag4", "space_group": "Immm", "property": "Bader charges", "method": {"name": "r²SCAN, with Bader's analysis of the density", "program": "our DFT code", "known_error": "In our tests on over 100 crystals, our DFT code's and VASP's mean charges of an element differed by 0.01 e in the median, and by about 0.3 e at most, in perchlorates, where our DFT code's match a calculation with all the electrons."}, "notes": ["Sites are numbered by element in the order of the structure's list, and are given only where an element's atoms differ by 0.05 e or more.", "A Bader charge is not an oxidation state: in a salt it's usually smaller, and in an alloy it also counts how the atoms share the space.", "Our own script averages the atoms' charges, and gives any maximum of the density on a bond between two like atoms of a non-metal or metalloid to those atoms.", "Electrons between the atoms, as in an electride, count as an atom's unless the density has a maximum there."], "structure": {"cell": {"a": 4.282, "b": 9.637, "c": 17.638}, "sites": [["Sr", "2a", 0, 0, 0], ["Sr", "4j", 0.5, 0, 0.3954], ["Ca", "8l", 0, 0.3126, 0.3292], ["Ag", "4h", 0, 0.2097, 0.5], ["Ag", "4i", 0, 0, 0.2485]], "relaxed_in": "r²SCAN", "starting_structure": "a calculated one from the Alexandria database"}, "values": {"mean_charges_e": {"Sr": 1.25, "Ca": 1.16, "Ag": -2.1}, "charges_of_unlike_sites_e": {"Ag1": -1.76, "Ag2": -2.44}, "mean_basin_volumes_Å3": {"Sr": 24.4, "Ca": 19.9, "Ag": 52.7}}, "ground_state": {"method": "r²SCAN", "program": "our DFT code", "energy_above_hull_meV_per_atom": 42, "magnetic_order": "none"}, "run_times": {"this_property": ["Our DFT code, r²SCAN single point with Bader charges (11 atoms, 225 k-points): 42 s on 4 vCPUs (AMD EPYC)."]}}